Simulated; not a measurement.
{"formula": "CaLa5Ag6", "space_group": "Cmmm", "property": "optical response and colour of a metal", "method": {"name": "r²SCAN", "program": "dft", "known_error": "In our tests on 21 metals, its reflectance near 633 nm missed the measured one by 4 percentage points in the median, but by 19 to 28 in copper, TiN and AuAl₂, and in an earlier test by 38 in VN."}, "notes": ["The spectrum is that of independent particles, without local fields or spin–orbit coupling. The free electrons' damping isn't calculated, but taken as 0.1 eV. The transitions between bands are smeared by 0.1 eV, and their lifetimes, which would smooth peaks and dips, are left out.", "A reflectance is a flat surface's at normal incidence, and the colour is that of its mirror reflection in daylight. They and ε are means over polarisations. The film is free-standing and has that mean ε, and the sunlight is AM1.5G. The sphere is far smaller than the wavelength, and a value for a range is a mean over photon energy. The dip is the lowest clear local minimum from 390 to 750 nm, and its place is only rough.", "r²SCAN puts the filled d bands of Ag too high, so any transitions from them begin too low, in a true metal by some tenths of an eV. r²SCAN misplaces the f levels of La, so the transitions from or to them are unreliable.", "The lowest plasmon is taken as the first energy at which ε₁ rises through zero with an ε₂ under 2, or under 5 if that zero is sharp. The strongest peak of energy loss can lie far higher. Over 8 eV ε₁ often grazes zero, so the plasmon can be many eV wide, and another zero could have counted. Its energy hasn't been tested against measurement."], "structure": {"cell": {"a": 5.379, "b": 16.127, "c": 7.565}, "sites": [["Ca", "2a", 0, 0, 0], ["La", "2d", 0, 0, 0.5], ["La", "4i", 0, 0.3367, 0], ["La", "4j", 0, 0.332, 0.5], ["Ag", "4l", 0, 0.5, 0.2533], ["Ag", "8n", 0, 0.1662, 0.2458]], "relaxed_in": "r²SCAN", "starting_structure": "a calculated one from the Alexandria database"}, "values": {"unscreened_plasma_energy_of_free_electrons_eV": 3.71, "least_unscreened_plasma_energy_over_polarisations_eV": 3.32, "polarisation_of_plasmon_and_onset": "along a", "lowest_plasmon_eV": 10.5, "interband_onset_eV": null, "reflectance_percent": {"450 nm": 44, "550 nm": 55, "633 nm": 48, "650 nm": 49}, "permittivity_at_633_nm": {"ε1": -2.2, "ε2": 11}, "dip_in_reflectance": {"wavelength_nm": 610, "reflectance_percent": 48}, "interband_ε2": {"0.5 eV": 61, "0.75 eV": 38, "1 eV": 25, "1.25 eV": 16, "1.5 eV": 11, "2 eV": 11, "3 eV": 7.0, "5 eV": 6.1}, "plasmonic_quality_−ε1/ε2_at_633_nm": 0.2, "colour_CIELAB": {"L*": 77, "a*": -7, "b*": 9, "C*": 11}, "sunlight_absorbed_by_an_opaque_piece_percent": 40, "daylight_through_a_10_nm_film_percent": 37, "width_of_hyperbolic_range_eV": 0.0, "absorption_of_a_small_sphere_in_water_um2_per_um3": {"400 to 700 nm": 29, "700 to 1350 nm": 8.3}, "mean_interband_ε2_from_800_to_2500_nm": 27}, "ground_state": {"method": "r²SCAN", "program": "dft", "energy_above_hull_meV_per_atom": 9, "magnetic_order": "none"}, "notes_on_the_results": {"notes": ["The free electrons' plasma energy is 3.71 eV (4.1 along a, 3.7 along b and 3.3 along c). The plasmon is given for light polarised along a, where the crystal conducts best. That polarisation's ε₁ first rises through zero at 3.78 eV, but with an ε₂ of 5.4 that is too damped to count as a plasmon. The lowest zero that is sharp, or has little loss, is the plasmon at 10.50 eV.", "Up to 8 eV, the mean ε₂ of the transitions between bands has a local peak of 6.8 at 5.2 eV. For light polarised along a, the ε₂ of the transitions between bands is already over 1 at 0.3 eV, the lowest energy that is looked at, so no onset is given. A clear window, in which it stays under 1 just above the plasmon, is looked for only where the plasmon lies under 5 eV.", "At 633 nm, depending on the polarisation, it reflects 47% along a, 49% along b and 49% along c, a contrast of 2 points.", "Between 0.5 and 5 eV, a small sphere of it in water absorbs with its most prominent peak at 4.68 eV, where its cross-section for each volume is 62 μm² per μm³ and ε is 0.29 + 5.2i. The sphere's plasmon needs ε₁ near −3.5 and a small ε₂.", "From 5.76 eV to 5.95 eV, ε₁ is negative for one polarisation and positive for another, and that is the widest of several such stretches. But to count as hyperbolic it has to be larger in size than ε₂ in both, and no such range is 0.05 eV wide. Within that stretch it comes nearest at 5.88 eV, where ε is −0.26 + 5.9i along a, 0.14 + 5.7i along b and −0.24 + 5.8i along c."]}, "run_times": {"this_property": ["r²SCAN single point with independent-particle optics (12 atoms, 192 k-points, 96-point k-mesh for the optics, 246 bands, k·p interpolation between the k-points): 2.8 min on 4 vCPUs (AMD EPYC)."]}}